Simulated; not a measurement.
{"formula": "NbV3O10", "space_group": "P-4m2", "property": "one free layer's structure and bands, and the energy to peel it off the crystal", "method": {"name": "r²SCAN+rVV10, with HSE06 for the gap that is marked so", "program": "dft", "known_error": "In our tests its exfoliation energies lay within the wide scatter of measurements for three crystals and 35% under the one measurement for a fourth, the gaps of 11 monolayers were on average a fifth narrower than tunnelling spectra give on a substrate (which itself narrows them), and the ionisation energies of three dichalcogenides were within 0.15 eV of the usual values on a substrate, so that with the narrow gaps their affinities came out 0.4 to 0.6 eV too large, while wide-gap BN's ionisation energy was 1.5 eV too small. Those tests were all without HSE06."}, "notes": ["The layer's values leave out spin–orbit coupling.", "The layer was relaxed with about 14 Å of vacuum between its images, keeping its symmetry, and wasn't tested for distortions or unstable vibrations. Its cell is converged to about 0.3% by its stress, with any steps made between relaxations in fixed cells.", "The space group and the ground state are the bulk crystal's, as are the sizes of the errors in the later notes, though their warnings about the method hold for the layer too.", "The remaining notes are on the crystal's structure and ground state.", "The gap in r²SCAN+rVV10 is typically 20 to 30% too narrow, by our tests."], "caution": "Some of these results are doubtful; see the notes after them.", "values": {"exfoliation_energy_meV_per_Å2": 23.0, "exfoliation_energy_meV_per_atom": 72, "layer_band_gap_eV": 1.79, "layer_gap_is_direct": true, "layer_valence_top_at": "Γ", "layer_conduction_bottom_at": "Γ", "layer_band_gap_hse06_eV": 2.94, "layer_ionisation_energy_eV": 8.0, "layer_electron_affinity_eV": 6.21, "layer_magnetic_order": "none", "layer_thickness_between_outermost_nuclei_Å": 2.17, "layer_strain_when_freed_percent": -1.0, "layer_spacing_in_the_crystal_Å": 4.11, "shortest_contact_between_layers_Å": 2.52}, "structure": {"free_layer": {"layer_group_in_its_standard_setting": "p-4m2", "cell": {"a": 6.542, "b": 6.542, "gamma": 90.0}, "columns": ["element", "x", "y", "height_Å"], "atoms": [["Nb", 0.0, 0.0, 0.0], ["V", 0.5, 0.0, -0.579], ["V", 0.5, 0.5, 0.0], ["V", 0.0, 0.5, 0.579], ["O", 0.2279, 0.0, -1.086], ["O", 0.7721, 0.0, -1.086], ["O", 0.0, 0.5, -0.993], ["O", 0.5, 0.284, -0.966], ["O", 0.5, 0.716, -0.966], ["O", 0.284, 0.5, 0.966], ["O", 0.716, 0.5, 0.966], ["O", 0.5, 0.0, 0.993], ["O", 0.0, 0.2279, 1.086], ["O", 0.0, 0.7721, 1.086]], "relaxed_in": "r²SCAN+rVV10"}, "bulk_crystal": {"cell": {"a": 6.606, "c": 4.111}, "sites": [["Nb", "1a", 0, 0, 0], ["V", "1b", 0.5, 0.5, 0], ["V", "2g", 0, 0.5, 0.1527], ["O", "2g", 0, 0.5, 0.7663], ["O", "4j", 0.2278, 0, 0.7417], ["O", "4k", 0.2836, 0.5, 0.2299]], "relaxed_in": "r²SCAN+rVV10", "starting_structure": "a calculated one from the Materials Project"}}, "ground_state": {"method": "r²SCAN+rVV10", "program": "dft", "energy_above_hull_meV_per_atom": 94, "magnetic_order": "none"}, "notes_on_the_results": {"notes": ["Where the edges lie is less sure than the gap, since other valleys may come close.", "In HSE06, by the DFT code, at the same positions and without spin–orbit coupling, the layer's gap is 2.94 eV, direct or nearly so. The crystal's gap in HSE06 is 2.61 eV.", "The shortest contact between the crystal's layers is V–O, which may be partly a chemical bond, unlike those in the van der Waals crystals of our tests.", "The longer bonds between the layers would make the crystal count as three-dimensional if all were about 0.1 Å shorter, so calling it layered says little about how firmly the layers hold."]}, "run_times": {"this_property": ["r²SCAN+rVV10 single point, 8 runs (14 atoms): from 7 s to 18 s (both of those: 112 k-points) on 4 vCPUs (AMD EPYC), summing to 1.7 min.", "r²SCAN+rVV10 single point, 3 runs (14 atoms, 112 k-points): 9 to 10 s each on 16 vCPUs (AMD EPYC), summing to 28 s.", "r²SCAN+rVV10 relaxation in a fixed cell, 3 runs (14 atoms, 16 k-points, cell with vacuum, 5 steps): 13 to 20 s each on 4 vCPUs (AMD EPYC), summing to 48 s.", "r²SCAN+rVV10 single point with band energies (14 atoms, 16 k-points, bands at 30 k-points, cell with vacuum): 10 s on 16 vCPUs (AMD EPYC).", "r²SCAN+rVV10 single point with band energies (14 atoms, 16 k-points, bands at 3 k-points, cell with vacuum): 8 s on 4 vCPUs (AMD EPYC).", "HSE06 single point with band energies (14 atoms, 16 k-points, bands at 1 k-point, cell with vacuum): 18 s on 32 vCPUs (AMD EPYC).", "HSE06 single point (14 atoms, 54 k-points): 10 s on 16 vCPUs (AMD EPYC).", "Together these used 33 vCPU-minutes."]}}